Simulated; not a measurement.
{"formula": "Ba3MgMo2O9", "space_group": "C2", "property": "band gap", "method": {"name": "HSE06, without phonons or spin–orbit coupling", "program": "dft", "known_error": "In our one test on a magnet of a 4d or 5d metal HSE06's gap was about 2 eV wider than the measured one, and in 44 magnetic insulators of 3d metals it missed by 0.7 eV on average."}, "notes": ["Those differ slightly, which adds to the error of any difference between the runs, and can by itself fail a check.", "Whether the gap is direct is judged in the zone of the magnetic cell, which is twice as large as the crystal's primitive cell and folds its bands.", "An atomic sphere holds only a third to three quarters of a 4d or 5d ion's spin.", "The remaining notes are on the crystal's structure and ground state.", "The gap in r²SCAN+U may be too narrow, but a U on Mo or W can also open a gap in a crystal that is really a metal.", "r²SCAN+U can choose the wrong magnetic order, or give one to a crystal that really has none.", "A U can give moments to a compound with one d electron that really has none, as it does the metal SrVO₃, and VO₂, whose ions really pair.", "With a U, an order of the d orbitals can distort a crystal far more than it really does."], "caution": "Some of these results are doubtful; see the notes after them.", "values": {"band_gap_eV": 1.21, "gap_type": "indirect", "least_direct_gap_eV": 1.24, "sizes_of_the_largest_moments_within_atomic_spheres_μB": {"Mo": 0.46}}, "structure": {"cell": {"a": 10.031, "b": 5.716, "c": 7.052, "beta": 90.93}, "sites": [["Ba", "2a", 0, 0, 0], ["Ba", "4c", 0.1665, 0.4946, 0.3361], ["Mg", "2b", 0, 0.9993, 0.5], ["Mo", "4c", 0.1658, 0.4945, 0.8248], ["O", "2a", 0, 0.4987, 0], ["O", "4c", 0.0862, 0.2519, 0.6735], ["O", "4c", 0.0877, 0.736, 0.681], ["O", "4c", 0.1726, 0.9913, 0.3285], ["O", "4c", 0.247, 0.2735, 0.0012]], "relaxed_in": "r²SCAN+U (U = 2.7 eV on Mo)", "starting_structure": "a calculated one from the Alexandria database"}, "ground_state": {"method": "r²SCAN+U", "program": "dft", "energy_above_hull_meV_per_atom": 12, "band_gap_eV": 0.85, "magnetic_order": "antiferromagnetic"}, "notes_on_the_results": {"notes": ["HSE06 can hold up moments and open a false gap in a compound of a 4d or 5d metal that is really a metal, as many ruthenates and molybdates are.", "The remaining notes are on the crystal's structure and ground state.", "The crystal's relaxation began in space group P-3m1 with 15 atoms in the primitive cell, and didn't keep that symmetry."]}, "run_times": {"this_property": ["HSE06 single point with band energies (30 atoms, 18 k-points, bands at 9 k-points, spin-polarised): 3.2 min on 16 vCPUs (AMD EPYC).", "PBEsol+U single point, 2 runs (30 atoms, 8 k-points, spin-polarised): 15 to 16 s each on 4 vCPUs (AMD EPYC).", "PBEsol+U search for the lowest filling of the orbitals (30 atoms, 8 k-points, spin-polarised, light settings): 1.7 min on 4 vCPUs (AMD EPYC).", "HSE06 single point with band energies (30 atoms, 18 k-points, bands at 9 k-points, spin-polarised): 11 min on 16 vCPUs (AMD EPYC).", "Together these used 3.8 vCPU-hours."]}}